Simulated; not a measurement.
{"series": "Decomposition of W(L)2 in the gas", "what_changes": "the ligand L", "about": "These values are gathered from the members' own records, and the series may have further members that aren't given here. A pair of members is compared in the methods that have both. The methods disagree on it if two put it in opposite orders, each by more than any stated margin, and it's otherwise too close to tell if one is within that margin. Signs are counted likewise. A percentage is null where the mean size is within the margin. Agreement between methods doesn't show that they're right.", "quantities": [{"quantity": "log10 of the forward rate per second of the first step of decomposition, or of a ceiling on it, at 300 °C", "methods_and_checks": ["Single points in Gaussian bases in the DFT code, on PBE0-D3(BJ) structures, for the single steps that a search with the learned potential OrbMol-v2 found likeliest. Saddles have transition-state theory's rates, and bonds that break without one a ceiling, from rejoining at every collision. The rates are for 10 Pa of the vapour in 100 Pa of N2, and are forward ones alone, so less is lost where the products rejoin. Surfaces, chains and routes of several steps aren't counted, and can be far faster. Against 5 measured rates of silanes' and aluminium alkyls' eliminations at high pressure, the rates were off by a mean factor of 18.1 in ωB97M-V, 19.8 in PBE0-D3(BJ) and 86.0 in r²SCAN-D4. As free-energy barriers, in ωB97M-V, 8 differences between them of over 0.2 eV (0.68 on average) were 29% off, and 100% had the right sign. So ωB97M-V missed our pass mark (tenfold, with differences under 50% off and 85% right in sign). No transition metal's rate was checked, nor the slowing at low pressure."], "members": [{"member": "W(C6H6)2", "note": "In ωB97M-V at 300 °C the fastest is W(C6H6)2 → W(C6H6) + C6H6, which has only a ceiling. It's for single molecules, with no oligomer counted. Its own record has doubts.", "ωB97M-V": -15.5, "PBE0-D3(BJ)": -15.4, "r²SCAN-D4": -15.1, "ωB97M(2)": -18.9}, {"member": "WO2", "note": "In ωB97M-V at 300 °C the fastest is WO2 → WO + O, which has only a ceiling. It's for single molecules, with no oligomer counted. Its own record has doubts.", "ωB97M-V": -47.5, "PBE0-D3(BJ)": -49.2, "r²SCAN-D4": -54.2, "ωB97M(2)": -50.6, "CCSD(T)": -49.9}], "agreement": {"margin": 0.5, "all methods": {"on_each_member's_sign": {"agree": 2, "disagree": 0}, "on_each_pair's_order": {"agree": 1, "disagree": 0}}, "PBE0-D3(BJ) against ωB97M-V": {"on_each_member's_sign": {"agree": 2, "disagree": 0}, "on_each_pair's_order": {"agree": 1, "disagree": 0}, "mean_difference": -0.8, "mean_absolute_difference_as_percent_of_the_mean_size": 2.9, "mean_absolute_difference_in_changes_between_members_as_percent_of_their_mean_size": 5.6}, "r²SCAN-D4 against ωB97M-V": {"on_each_member's_sign": {"agree": 2, "disagree": 0}, "on_each_pair's_order": {"agree": 1, "disagree": 0}, "mean_difference": -3.15, "mean_absolute_difference_as_percent_of_the_mean_size": 11.3, "mean_absolute_difference_in_changes_between_members_as_percent_of_their_mean_size": 22.2}, "ωB97M(2) against ωB97M-V": {"on_each_member's_sign": {"agree": 2, "disagree": 0}, "on_each_pair's_order": {"agree": 1, "disagree": 0}, "mean_difference": -3.25, "mean_absolute_difference_as_percent_of_the_mean_size": 10.3, "mean_absolute_difference_in_changes_between_members_as_percent_of_their_mean_size": 0.9}}}]}